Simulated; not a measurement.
{"formula": "Ba2InTiS5", "space_group": "Cmc2_1", "property": "refractive index and optical absorption", "method": {"name": "r²SCAN+rVV10 by independent particles, moved to HSE06's gap, without excitons, local fields, phonons or spin–orbit coupling", "program": "dft", "known_error": "We have no test on magnets, and in our tests on 54 other crystals with direct gaps over 1.2 eV, it missed the refractive index measured below the gap by 3% on average."}, "notes": ["Spin–orbit coupling, which is left out, may change the gap and this spectrum.", "HSE06 can hold up moments and open a false gap in a compound that is really a metal, as many with one d electron or a mixed valence are.", "The onsets share the error of HSE06's gap. In our tests on 44 magnetic insulators of 3d metals, HSE06 missed the measured gap, mostly an edge of absorption, by 0.7 eV on average, and was usually too wide.", "Coordinates of k are in the reciprocal axes of the conventional cell.", "The remaining notes are on the crystal's structure and ground state.", "Without a U, the gap in r²SCAN+rVV10 of a compound with moments on an open d shell can be several times too narrow.", "r²SCAN+rVV10 can choose the wrong magnetic order, or give one to a crystal that really has none."], "caution": "Some of these results are doubtful; see the notes after them.", "values": {"refractive_index_at_long_wavelengths": 2.31, "electronic_permittivity": 5.33, "refractive_index_at_589_nm": 2.43, "refractive_index_at_589_nm_by_polarisation": {"along a": 2.52, "along b": 2.39, "along c": 2.37}, "birefringence_at_long_wavelengths": 0.08, "birefringence_at_589_nm": 0.15, "abbe_number": null, "onset_of_direct_absorption_at_1_per_μm_eV": 2.57, "onset_above_band_gap_eV": 0.31, "onset_of_direct_absorption_at_10_per_μm_eV": 4.03, "direct_absorption_at_589_nm_per_μm": 0, "efficiency_of_an_ideal_solar_cell_0.5_μm_thick_by_direct_absorption_percent": 10.1}, "structure": {"cell": {"a": 4.032, "b": 17.67, "c": 12.64}, "sites": [["Ba", "4a", 0, 0.1189, 0], ["Ba", "4a", 0, 0.1391, 0.3855], ["In", "4a", 0, 0.4459, 0.2423], ["Ti", "4a", 0, 0.2164, 0.6698], ["S", "4a", 0, 0.0561, 0.631], ["S", "4a", 0, 0.2901, 0.0493], ["S", "4a", 0, 0.31, 0.3066], ["S", "4a", 0, 0.3477, 0.6873], ["S", "4a", 0, 0.4948, 0.9129]], "relaxed_in": "r²SCAN+rVV10", "starting_structure": "a calculated one from the Alexandria database"}, "ground_state": {"method": "r²SCAN+rVV10", "program": "dft", "energy_above_hull_meV_per_atom": 50, "magnetic_order": "antiferromagnetic"}, "notes_on_the_results": {"notes": ["Every transition is moved up by 1.55 eV, which makes the least direct gap 2.41 eV, as in HSE06. The band gap in HSE06 is 2.26 eV, and without phonons nothing is absorbed between the two.", "The transition across r²SCAN+rVV10's least direct gap, at a point near k = (0.33, 0.89, 0.39), is forbidden or nearly so: its Kane energy 2|p|²/m is under 0.01 eV. No transition at that point up to 3.0 eV higher has a mean Kane energy of 1 eV.", "Some polarisation reaches 1 per μm at 2.41 eV, and at 2.91 eV all of them do, a spread of 0.50 eV. By axis, it is first reached at 2.41 eV along a, 2.91 eV along b and 2.88 eV along c. In between, the strongest absorption falls back to 0.72 per μm, at 2.48 eV.", "Up to 9 eV, the mean ε₂, smoothed by 0.1 eV, has peaks of 0.73 at 2.7 eV, 0.67 at 3.4 eV and 7.7 at 7.9 eV.", "The mean index rises by 0.1702 from 656 to 486 nm, for an Abbe number of 8.4, which doesn't count, since the crystal absorbs at or near those wavelengths.", "Sunlight (AM1.5G) offers 9.6 mA/cm² above the band gap of 2.26 eV, of which a film 500 nm thick on a mirror, with no reflection at its front, absorbs 5.7 by direct transitions. With only the radiative loss of a perfect absorber with that gap, a film's efficiency would be 10.1%. That is as uncertain as the absorption near the edge.", "The shift exceeds the gap that it corrects, so the strength of the absorption near the edge is uncertain. Where that absorption is strong, the index is uncertain too, even at long wavelengths. In a magnet one shift for all transitions is crude, and those within an ion's own shell, which colour many such crystals, are missing."]}, "run_times": {"this_property": ["HSE06 single point with band energies (18 atoms, 20 k-points, bands at 6 k-points, spin-polarised): 72 s on 16 vCPUs (AMD EPYC).", "r²SCAN+rVV10 single point with independent-particle optics (18 atoms, 120 k-points, 60-point k-mesh for the optics, 187 bands, k·p interpolation between the k-points, spin-polarised): 2.2 min on 16 vCPUs (AMD EPYC).", "r²SCAN+rVV10 single point with independent-particle optics (18 atoms, 120 k-points, 1 k-point for the optics, 57 empty bands, spin-polarised): 2.6 min on 16 vCPUs (AMD EPYC).", "Together these used 95 vCPU-minutes."]}}